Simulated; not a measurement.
{"formula": "Ca2ZnO3", "space_group": "Immm", "property": "Seebeck coefficient against doping and temperature", "of": {"carriers": "holes"}, "method": {"name": "Boltzmann equation at a constant relaxation time, on HSE06's bands with spin–orbit coupling, as our own script fitted them to its levels and r²SCAN's", "program": "The DFT code and BoltzTraP2 26.3.1", "known_error": "In our only tests with gaps over 1 eV in r²SCAN, on three oxides and TiCoSb, whose gaps reach 2.2 eV, it fell short of all 14 measured coefficients, typically by a third."}, "notes": ["BoltzTraP2 interpolated the bands from 677 k-points that symmetry leaves distinct, and misses further points near the edges by about 1 meV.", "Each mass is that of one parabolic band with as many holes and the same conductivity or Seebeck coefficient.", "The values without an axis are for grains of all orientations side by side.", "While one sign of carrier conducts, the coefficient depends on how the relaxation time changes with energy, and not on its length. The second set of values has scattering in proportion to the density of states, which in doped crystals missed measurements by more, nearly always falling short, and sometimes had the wrong sign.", "Doping only moves the Fermi level in the static crystal's bands, which is crude at 10²¹ per cm³. Phonon drag and polarons are left out, and whether the crystal can be so doped or so heated isn't calculated.", "The remaining notes are on the crystal's structure and ground state.", "The gap in r²SCAN is typically 20 to 30% too narrow, by our tests."], "caution": "Some of these results are doubtful; see the notes after them.", "structure": {"cell": {"a": 3.251, "b": 4.703, "c": 9.702}, "sites": [["Ca", "4i", 0, 0, 0.3353], ["Zn", "2a", 0, 0, 0], ["O", "2d", 0.5, 0, 0.5], ["O", "4j", 0.5, 0, 0.1529]], "relaxed_in": "r²SCAN", "starting_structure": "a calculated one from the Alexandria database"}, "values": {"net_doping_per_cm3": [1e+18, 1e+19, 1e+20, 1e+21], "seebeck_coefficient_microvolt_per_K": {"300 K": [774, 576, 378, 187], "600 K": [840, 641, 443, 246], "900 K": [871, 672, 474, 276]}, "seebeck_coefficient_with_scattering_by_density_of_states_microvolt_per_K": {"300 K": [712, 515, 321, 152], "600 K": [810, 612, 414, 222], "900 K": [850, 651, 453, 256]}, "seebeck_coefficient_by_axis_microvolt_per_K": {"a": {"300 K": [806, 608, 410, 216], "600 K": [866, 668, 469, 270], "900 K": [891, 693, 494, 295]}, "b": {"300 K": [767, 568, 371, 179], "600 K": [829, 631, 432, 235], "900 K": [860, 661, 463, 264]}, "c": {"300 K": [787, 589, 393, 212], "600 K": [871, 672, 474, 277], "900 K": [905, 707, 508, 310]}}, "conductivity_over_relaxation_time_1e18_per_ohm_m_s": {"300 K": [0.016, 0.16, 1.6, 16], "600 K": [0.014, 0.14, 1.4, 14], "900 K": [0.012, 0.12, 1.2, 12]}, "conductivity_over_relaxation_time_by_axis_1e18_per_ohm_m_s": {"a": {"300 K": [0.0075, 0.075, 0.76, 8.0], "600 K": [0.0084, 0.084, 0.84, 8.5], "900 K": [0.0081, 0.081, 0.81, 8.0]}, "b": {"300 K": [0.039, 0.39, 3.8, 37], "600 K": [0.031, 0.31, 3.1, 30], "900 K": [0.026, 0.26, 2.6, 25]}, "c": {"300 K": [0.0033, 0.033, 0.33, 3.2], "600 K": [0.0035, 0.035, 0.35, 3.6], "900 K": [0.0036, 0.036, 0.36, 3.6]}}, "fermi_level_below_the_valence_band_top_eV": {"300 K": [-0.16, -0.1, -0.04, 0.03], "600 K": [-0.39, -0.27, -0.15, -0.02], "900 K": [-0.63, -0.45, -0.27, -0.08]}, "conductivity_mass_in_electron_masses": {"300 K": [1.7, 1.7, 1.7, 1.8], "600 K": [2.0, 2.0, 2.0, 2.0], "900 K": [2.3, 2.3, 2.3, 2.3]}, "seebeck_mass_in_electron_masses": {"300 K": [8.8, 8.8, 8.8, 8.6], "600 K": [7.3, 7.3, 7.3, 7.1], "900 K": [6.2, 6.2, 6.2, 6.0]}, "highest_power_factor_over_relaxation_time_1e10_W_per_m_K2_s": {"300 K": 56, "600 K": 85, "900 K": 92}, "doping_at_that_power_factor_per_cm3": {"300 K": 1e+21, "600 K": 1e+21, "900 K": 1e+21}, "seebeck_coefficient_at_that_power_factor_microvolt_per_K": {"300 K": 187, "600 K": 246, "900 K": 276}, "gap_of_these_bands_eV": 4.45}, "ground_state": {"method": "r²SCAN", "program": "dft", "energy_above_hull_meV_per_atom": 90, "magnetic_order": "none"}, "notes_on_the_results": {"notes": ["The bands are r²SCAN's, corrected by a fit to HSE06's own levels at 72 k-points. Near the edges the fit misses a point that is left out of it by about 3 meV, on average.", "The bands have a gap of 4.45 eV, against a gap of 3.46 eV in r²SCAN with spin–orbit coupling.", "Within 0.3 eV of their top, the valence bands have maxima at the zone-boundary point k = (0.5, 0.5, 0) (2 valleys), at a point near k = (0, 0.01, 0.49) (2 valleys, 0.02 eV lower), at a point near k = (0.12, 0, 0) (2 valleys, 0.11 eV lower), at the zone-boundary point k = (0, 0.5, 0.5) (2 valleys, 0.12 eV lower) and further off at other points. Here k is in the reciprocal axes of the conventional cell. Valleys with a barrier of under 15 meV between them count as one.", "The highest power factor is sought among the dopings of 10¹⁷ to 10²¹ per cm³ that give the coefficient the carriers' own sign, and leave the Fermi level within 0.5 eV of the gap. At 300, 600 and 900 K it is still rising at one of those limits.", "The remaining notes are on the crystal's structure and ground state.", "The crystal's relaxation began in space group C2/m with 6 atoms in the primitive cell, and ended within 0.03 Å of the higher symmetry of space group Immm."]}, "run_times": {"this_property": ["r²SCAN+SOC single point with band energies, 6 runs (6 atoms, 128 k-points): from 5 s (bands at 95 k-points) to 12 s (bands at 151 k-points) on 16 vCPUs, summing to 53 s.", "r²SCAN+SOC single point with band energies (6 atoms, 128 k-points, bands at 24 k-points): 12 s on 4 vCPUs (Intel Xeon).", "Gaussian-process model of a hybrid's correction to the bands, 3 runs: 2 s each on 4 vCPUs (AMD EPYC), summing to 6 s.", "HSE06+SOC single point with band energies, 2 runs (6 atoms, 75 k-points, light settings): 25 s (bands at 28 k-points) and 33 s (bands at 20 k-points) on 16 vCPUs.", "BoltzTraP2, band interpolation and Boltzmann transport (6 atoms, 6 bands, 677 irreducible k-points): 12 s on 4 vCPUs (AMD EPYC).", "BoltzTraP2, band interpolation and search for valleys (6 atoms, 6 bands, 677 irreducible k-points): 9 s on 4 vCPUs (AMD EPYC).", "Together these used 32 vCPU-minutes."]}}